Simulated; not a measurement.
{"formula": "La3Zn2Ge4", "space_group": "C2/m", "property": "orbital make-up of the electronic states", "method": {"name": "r²SCAN, with Löwdin's projections of the states", "program": "our DFT code", "known_error": "In our tests on 61 crystals, our DFT code and VASP agreed within 0.05 eV on a centre and 1 point on a share nine times in ten, but another choice of orbitals often changes a share by 10 to 60% of itself, and typically moves a centre by 0.1 eV, or by 0.3 for an early metal's d and 0.7 for a metal's p."}, "notes": ["Our DFT code projects the states on free atoms' orbitals, made orthogonal by Löwdin's method, and our own script averages over energy, so counts and shares are approximate.", "A shell's centre is the mean energy of the middle 80% of its filled states, over all its element's atoms, and its marks are the means around their 10% and 90% points. Its count includes its share of the bonds, so a formally empty shell has one too.", "In our tests against measurement (in arXiv:1505.05245 and arXiv:2007.11150), r²SCAN put the d states of Zn and Cd 1.6 to 3.2 eV too high.", "Energies are from the Fermi level, and states are counted down to −12 eV, or −17 for La 5d, Zn 3d, Ge 4s and Ge 4p. A shell may have gaps between its marks, so its centre is a mean and needn't be a level. Weight in a distant band can pull a mark far out, and the centre too.", "Densities of states are of both spins, and are converged to about 5%, except beside narrow peaks and in dips. Those at the Fermi level are averaged over about 0.1 eV, so beside a steep edge they take in its tail.", "The rest of the states lies in shells that aren't named, such as most elements' outer s, or in no orbital, as between the atoms. Most metals' empty p shells aren't projected on, so their neighbours' counts and shares take in part of that weight.", "The d shell of La is wide enough to take in part of the neighbours' states, so its weight in the filled states and at the Fermi level can be too high.", "The f shell of La is empty in the free atom, so its count is mixed in from other states, and its weight in the filled states and at the Fermi level depends much on the projection."], "caution": "The crystal's structure or ground state is in some doubt; see the notes after the results.", "structure": {"cell": {"a": 11.702, "b": 4.282, "c": 8.802, "beta": 111.03}, "sites": [["La", "2a", 0, 0, 0], ["La", "4i", 0.3825, 0, 0.3166], ["Zn", "4i", 0.3129, 0, 0.6655], ["Ge", "4i", 0.1027, 0, 0.3927], ["Ge", "4i", 0.2828, 0, 0.9439]], "relaxed_in": "r²SCAN", "starting_structure": "a calculated one from the Alexandria database"}, "values": {"filled_shells": {"La 5d": {"electrons_per_atom": 2.2, "centre_eV": -2.51, "lower_mark_eV": -8.0, "upper_mark_eV": -0.5}, "La 4f": {"electrons_per_atom": 0.2, "centre_eV": -1.72, "lower_mark_eV": -5.4, "upper_mark_eV": -0.3}, "Zn 3d": {"electrons_per_atom": 9.9, "centre_eV": -7.73, "lower_mark_eV": -8.1, "upper_mark_eV": -7.4}, "Ge 4s": {"electrons_per_atom": 1.4, "centre_eV": -8.65, "lower_mark_eV": -10.4, "upper_mark_eV": -4.6}, "Ge 4p": {"electrons_per_atom": 3.1, "centre_eV": -2.63, "lower_mark_eV": -5.9, "upper_mark_eV": -0.9}}, "states_at_the_fermi_level_per_eV_per_atom": 0.33, "mean_states_per_eV_per_atom_in_ranges_from_the_fermi_level": {"−1.5 to 0 eV": 0.46, "−0.3 to 0 eV": 0.31, "0 to 0.3 eV": 0.38, "0 to 1.5 eV": 0.62}, "shares_at_the_fermi_level_percent": {"La 5d": 60, "Ge 4p": 23, "La 4f": 6, "Ge 4s": 2, "Zn 3d": 1, "the rest": 8}, "states_at_the_fermi_level_per_eV_per_atom_of_its_element": {"La 5d": 0.6, "La 4f": 0.062, "Zn 3d": 0.01, "Ge 4s": 0.018, "Ge 4p": 0.17}}, "ground_state": {"method": "r²SCAN", "program": "our DFT code", "energy_above_hull_meV_per_atom": 53, "magnetic_order": "none"}, "notes_on_the_results": {"notes": ["Within 1.5 eV of the Fermi level the density of states, per eV and atom and averaged over about 0.1 eV, is highest (1.13) at +1.40 eV. Within 1.5 eV of the Fermi level it is lowest (0.24) at −0.40 eV.", "The remaining notes are on the crystal's structure and ground state.", "The crystal lies 53 meV per atom above another structure of this formula, one from Alexandria in space group C2/m too but with its atoms arranged differently."]}, "run_times": {"this_property": ["Our DFT code, r²SCAN single point with density of states (9 atoms, 405 k-points, 2,312-point k-mesh for the density of states): 51 s on 16 vCPUs (AMD EPYC)."]}}